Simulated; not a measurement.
{"formula": "ZrC", "space_group": "Fm-3m", "property": "the elastic constants, and the bulk, shear and Young's moduli", "method": {"name": "small strains, starting from the crystal as relaxed in BEEF-vdW", "program": "VASP 6.6.1", "run_in": "BEEF-vdW", "as_run": ["VASP strained the relaxed crystal, in BEEF-vdW."], "in_general": "The cell is strained slightly along each independent direction, its atoms are relaxed, and the elastic constants are read from the stresses, in the ground state's own method and magnetic order. The moduli are Hill's means for a dense polycrystal at 0 K. They say how a perfect crystal gives at first, and nothing of when it yields or breaks. Our DFT code, VASP or ABINIT gives the forces and stresses, and our own scripts fit the constants to them. Outside our DFT code they also relax the atoms, and they correct VASP's stress for its cutoff."}, "notes": ["VASP strained the relaxed crystal, in BEEF-vdW."], "structure": {"cell": {"a": 4.712}, "sites": [["Zr", "4a", 0, 0, 0], ["C", "4b", 0.5, 0.5, 0.5]], "relaxed_in": "BEEF-vdW", "starting_structure": "a measured one from the Crystallography Open Database"}, "values": {"bulk_modulus_in_GPa": 222, "shear_modulus_in_GPa": 162, "Young's_modulus_in_GPa": 392}, "notes_on_the_results": {"notes": ["Elastic constants in GPa (atoms relaxed under strains of about 2%): C₁₁ = 463, C₁₂ = 101, C₄₄ = 151.", "A polycrystal, by Hill's mean: bulk modulus 222 GPa, shear modulus 162 GPa, Young's modulus 392 GPa, Poisson's ratio 0.21."]}, "run_times": {"this_calculation": ["The learned potential PET-OMat, finite-difference Hessian to precondition DFT's relaxation, 2 runs (2 atoms): 1 s each on 4 vCPUs (AMD EPYC).", "VASP, BEEF-vdW relaxation in a fixed cell for the elastic constants, 2 runs (2 atoms, 25×25×25 k-mesh, 1 step): 1.9 to 2.3 min each on 16 vCPUs.", "Together these used 68 vCPU-minutes."]}}